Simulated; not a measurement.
{"formula": "Li3Y3TiTe8", "space_group": "R-3m", "property": "Bader charges", "method": {"name": "r²SCAN+rVV10, with Bader's analysis of the density", "program": "our DFT code", "known_error": "In our tests on over 100 crystals, our DFT code's and VASP's mean charges of an element differed by 0.01 e in the median, and by about 0.3 e at most, in perchlorates, where our DFT code's match a calculation with all the electrons."}, "notes": ["Sites are numbered by element in the order of the structure's list, and are given only where an element's atoms differ by 0.05 e or more.", "A Bader charge is not an oxidation state: in a salt it's usually smaller, and in an alloy it also counts how the atoms share the space.", "Our own script averages the atoms' charges, and gives any maximum of the density on a bond between two like atoms of a non-metal or metalloid to those atoms.", "The values leave out spin–orbit coupling.", "The remaining notes are on the crystal's structure and ground state.", "The ground state's two gaps alone don't show whether spin–orbit coupling has inverted the bands.", "With spin–orbit coupling a gap in r²SCAN+rVV10 is usually too narrow, unless the bands are inverted, so it needn't be nearer the real one than the gap without."], "caution": "The crystal's structure or ground state is in some doubt; see the notes after the results.", "structure": {"cell": {"a": 8.497, "c": 20.983}, "sites": [["Li", "9d", 0.5, 0, 0.5], ["Y", "9e", 0.5, 0, 0], ["Ti", "3a", 0, 0, 0], ["Te", "6c", 0, 0, 0.2469], ["Te", "18h", 0.1554, 0.8446, 0.081]], "relaxed_in": "r²SCAN+rVV10", "starting_structure": "a calculated one from the Alexandria database"}, "values": {"mean_charges_e": {"Li": 0.9, "Y": 1.85, "Ti": 1.59, "Te": -1.23}, "charges_of_unlike_sites_e": {"Te1": -1.36, "Te2": -1.19}, "mean_basin_volumes_Å3": {"Li": 4.1, "Y": 16.2, "Ti": 11.6, "Te": 45.4}}, "ground_state": {"method": "r²SCAN+rVV10", "program": "our DFT code", "energy_above_hull_meV_per_atom": 44, "magnetic_order": "none"}, "notes_on_the_results": {"notes": ["The remaining notes are on the crystal's structure and ground state.", "In r²SCAN+rVV10, a gap as narrow as this crystal's is often half the real one, or less."]}, "run_times": {"this_property": ["Our DFT code, r²SCAN+rVV10 single point with Bader charges (15 atoms, 108 k-points): 46 s on 4 vCPUs (Intel Xeon)."]}}